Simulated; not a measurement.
{"formula": "Mn22FeC6", "space_group": "Fm-3m", "property": "plasma frequency and Fermi velocity", "method": {"name": "r²SCAN", "program": "The DFT code and BoltzTraP2 26.3.1", "known_error": "In our tests on 28 metals, its plasma frequencies missed the measured ones by 13% in the median and were mostly too high, most of all in the magnets Fe and FeSn, at 1.7 and 2.6 times the measured."}, "notes": ["BoltzTraP2 interpolated the bands from 868 irreducible k-points. The sums over the Fermi surface are at 300 K, without spin–orbit coupling, averaged over magnetic domains. The plasma frequency is Drude's, unscreened. All electrons are taken to have one mean free path λ, which isn't calculated. Correlations that make electrons heavier are left out.", "These are the figures of the magnetic order that is given, and can change much with that order.", "The remaining notes are on the crystal's structure and ground state.", "r²SCAN puts the magnetic metals Cr, Fe and Co too low in energy beside many of their compounds, so one that has been made can seem unstable, most of all where that element is among its competing phases.", "r²SCAN can give a metal moments that are too large, or that the real one lacks, and can choose the wrong order.", "r²SCAN's large moments on Mn made several metals' volumes over 5% too large in our tests."], "caution": "The crystal's structure or ground state is in some doubt; see the notes after the results.", "values": {"plasma_frequency_eV": 0.78, "rms_fermi_velocity_1e5_m_per_s": 0.67, "resistivity_times_mean_free_path_1e-16_ohm_m2": 59.2, "spin_polarisation_of_current_percent": 9}, "structure": {"cell": {"a": 10.712}, "sites": [["Mn", "8c", 0.25, 0.25, 0.25], ["Mn", "32f", 0.3832, 0.3832, 0.3832], ["Mn", "48h", 0, 0.169, 0.169], ["Fe", "4a", 0, 0, 0], ["C", "24e", 0.2817, 0, 0]], "relaxed_in": "r²SCAN", "starting_structure": "a calculated one from the Alexandria database"}, "ground_state": {"method": "r²SCAN", "program": "dft", "energy_above_hull_meV_per_atom": 93, "magnetic_order": "ferrimagnetic", "kind_of_order_is_decided_in_this_method": false}, "notes_on_the_results": {"notes": ["The mean plasma frequency is 0.57 eV for the majority spin and 0.53 eV for the minority spin, which add in squares. In these sums the two spins have 0.26 and 0.30 states per eV and atom, with root-mean-square velocities of 0.72 and 0.62 × 10⁵ m/s. With one relaxation time, the current's spin polarisation is 9%, in favour of the majority spin.", "The remaining notes are on the crystal's structure and ground state.", "The magnetic order is undecided, since the lowest states are too close to rank with confidence.", "A non-collinear magnetic order, of which none was calculated, is likely to be lower.", "In its magnetic order, a distortion strains the crystal by up to 0.9% and shifts atoms by up to 0.10 Å, which is averaged out in the structure that is given."]}, "run_times": {"this_property": ["r²SCAN single point with band energies, 11 runs (29 atoms, 7×7×7 k-mesh, spin-polarised): from 4.8 min (bands at 182 k-points) to 17 min (bands at 217 k-points) on 16 vCPUs, summing to 1.7 h.", "BoltzTraP2, band interpolation and Boltzmann transport, 3 runs (29 atoms, 24 bands): from 8 s (365 irreducible k-points) to 9 s (112 irreducible k-points) on 4 vCPUs (AMD EPYC), summing to 25 s.", "Together these used 27 vCPU-hours."]}}